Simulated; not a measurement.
{"formula": "MgTi2Pd9", "space_group": "P4/mmm", "property": "Bader charges", "method": {"name": "r²SCAN, with Bader's analysis of the density", "program": "our DFT code", "known_error": "In our tests on over 100 crystals, our DFT code's and VASP's mean charges of an element differed by 0.01 e in the median, and by about 0.3 e at most, in perchlorates, where our DFT code's match a calculation with all the electrons."}, "notes": ["Sites are numbered by element in the order of the structure's list, and are given only where an element's atoms differ by 0.05 e or more.", "A Bader charge is not an oxidation state: in a salt it's usually smaller, and in an alloy it also counts how the atoms share the space.", "Our own script averages the atoms' charges, and gives any maximum of the density on a bond between two like atoms of a non-metal or metalloid to those atoms.", "Electrons between the atoms, as in an electride, count as an atom's unless the density has a maximum there."], "structure": {"cell": {"a": 3.911, "c": 11.701}, "sites": [["Mg", "1a", 0, 0, 0], ["Ti", "2g", 0, 0, 0.3286], ["Pd", "1c", 0.5, 0.5, 0], ["Pd", "2e", 0, 0.5, 0.5], ["Pd", "2h", 0.5, 0.5, 0.3369], ["Pd", "4i", 0, 0.5, 0.1733]], "relaxed_in": "r²SCAN", "starting_structure": "a calculated one from the Alexandria database"}, "values": {"mean_charges_e": {"Mg": 1.6, "Ti": 1.59, "Pd": -0.53}, "charges_of_unlike_sites_e": {"Pd1": -0.64, "Pd2": -0.49, "Pd3": -0.48, "Pd4": -0.55}, "mean_basin_volumes_Å3": {"Mg": 5.5, "Ti": 9.5, "Pd": 17.2}}, "ground_state": {"method": "r²SCAN", "program": "our DFT code", "energy_above_hull_meV_per_atom": 0, "magnetic_order": "none"}, "run_times": {"this_property": ["Our DFT code, r²SCAN single point with Bader charges (12 atoms, 486 k-points): 45 s on 4 vCPUs (Intel Xeon)."]}}